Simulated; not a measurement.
{"formula": "C20H12F4N2", "space_group": "P2_1/c", "property": "Bader charges", "method": {"name": "r²SCAN+rVV10, with Bader's analysis of the density", "program": "our DFT code", "known_error": "In our tests on over 100 crystals, our DFT code's and VASP's mean charges of an element differed by 0.01 e in the median, and by about 0.3 e at most, in perchlorates, where our DFT code's match a calculation with all the electrons."}, "notes": ["Sites are numbered by element in the order of the structure's list, and are given only where an element's atoms differ by 0.05 e or more.", "A Bader charge is not an oxidation state: in a salt it's usually smaller, and in an alloy it also counts how the atoms share the space.", "Our own script averages the atoms' charges, and gives any maximum of the density on a bond between two like atoms of a non-metal or metalloid to those atoms.", "The remaining notes are on the crystal's structure and ground state.", "In a crystal of molecules, the gap in r²SCAN+rVV10 was typically 35 to 45% narrower than by G₀W₀ in our tests."], "structure": {"cell": {"a": 4.541, "b": 14.738, "c": 11.441, "beta": 109.04}, "sites": [["C", "4e", 0.0238, 0.0181, 0.1216], ["C", "4e", 0.077, 0.1902, 0.4222], ["C", "4e", 0.098, 0.6099, 0.93], ["C", "4e", 0.1096, 0.6253, 0.0508], ["C", "4e", 0.1036, 0.1596, 0.6654], ["C", "4e", 0.1808, 0.5692, 0.4743], ["C", "4e", 0.2028, 0.5503, 0.5969], ["C", "4e", 0.2793, 0.2423, 0.517], ["C", "4e", 0.2912, 0.2254, 0.6394], ["C", "4e", 0.3644, 0.6391, 0.4416], ["H", "4e", 0.0405, 0.0328, 0.2165], ["H", "4e", 0.0671, 0.2014, 0.3275], ["H", "4e", 0.1158, 0.1461, 0.7601], ["H", "4e", 0.3612, 0.5893, 0.6713], ["H", "4e", 0.3372, 0.6419, 0.3431], ["H", "4e", 0.4479, 0.2375, 0.2166], ["N", "4e", 0.4527, 0.1925, 0.9789], ["F", "4e", 0.2836, 0.5469, 0.9066], ["F", "4e", 0.3073, 0.5764, 0.1423]], "relaxed_in": "r²SCAN+rVV10", "starting_structure": "a measured one from the Crystallography Open Database"}, "values": {"mean_charges_e": {"C": 0.22, "H": 0.08, "N": -1.28, "F": -0.68}, "charges_of_unlike_sites_e": {"C1": -0.04, "C2": 0.02, "C3": 0.56, "C4": 0.53, "C5": 0.0, "C6": -0.01, "C7": -0.02, "C8": 0.45, "C9": -0.03, "C10": 0.72, "H1": 0.07, "H2": 0.08, "H3": 0.11, "H4": 0.08, "H5": 0.05, "H6": 0.06}, "mean_basin_volumes_Å3": {"C": 9.9, "H": 6.1, "N": 15.3, "F": 15.1}}, "ground_state": {"method": "r²SCAN+rVV10", "program": "our DFT code", "energy_above_hull_meV_per_atom": 339, "magnetic_order": "none"}, "run_times": {"this_property": ["Our DFT code, r²SCAN+rVV10 single point with Bader charges (76 atoms, 56 k-points): 54 s on 16 vCPUs (Intel Xeon)."]}}